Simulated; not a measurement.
{"formula": "PbYInCl6", "space_group": "P-31c", "property": "electric field gradients and quadrupole couplings", "method": {"name": "r²SCAN+rVV10", "program": "dft", "known_error": "In our tests on 74 crystals, 83 quadrupole couplings of various elements lay typically 10% from the measured ones, and within 25% four times in five, though small ones can be far off."}, "notes": ["The gradients are for atoms at rest. Vzz is the tensor's principal value of largest size. A coupling is the size of eQVzz/h, for the isotope's tabulated quadrupole moment Q (Stone, IAEA, INDC(NDS)-0833, 2021).", "Spin–orbit coupling is left out, which can move the gradients at and beside Pb and In. In our tests it moved some heavy elements' by next to nothing, and Bi's in Bi₂Se₃ by over half.", "We haven't compared a gradient at Pb with measurement, so the known error doesn't cover it.", "The remaining notes are on the crystal's structure and ground state.", "The gap of a halide in r²SCAN+rVV10 is typically 25 to 35% too narrow, by our tests.", "With spin–orbit coupling a gap in r²SCAN+rVV10 is usually too narrow, so it needn't be nearer the real one than the gap without."], "values": {"sites": {"Pb": {"Vzz_1e21_V_per_m2": 5.8, "asymmetry": 0.0}, "Y": {"Vzz_1e21_V_per_m2": 0.55, "asymmetry": 0.0}, "In": {"Vzz_1e21_V_per_m2": 1.0, "asymmetry": 0.0, "isotope": "115In", "quadrupole_coupling_size_MHz": 18.7, "highest_NQR_line_MHz": 3.11}, "Cl": {"Vzz_1e21_V_per_m2": -4.97, "asymmetry": 0.27, "Vzz_axis": "at 81° to its shortest bond (to Y)", "isotope": "35Cl", "quadrupole_coupling_size_MHz": 9.81, "highest_NQR_line_MHz": 4.96}}}, "structure": {"cell": {"a": 7.281, "c": 12.566}, "sites": [["Pb", "2c", "1/3", "2/3", 0.25], ["Y", "2d", "2/3", "1/3", 0.25], ["In", "2b", 0, 0, 0], ["Cl", "12i", 0.0253, 0.3807, 0.6294]], "relaxed_in": "r²SCAN+rVV10", "starting_structure": "a calculated one from the Alexandria database"}, "ground_state": {"method": "r²SCAN+rVV10", "program": "dft", "energy_above_hull_meV_per_atom": 55, "magnetic_order": "none"}, "notes_on_the_results": {"notes": ["By Löwdin's projections, Cl's p orbital along the axis of Vzz holds 1.89 electrons, and the two across it 1.78 each on average. These counts move charge from anions to cations, so they compare only between sites with like neighbours, and to about 0.03 electron. In our tests an imbalance of under 0.2 electron followed the gradient poorly."]}, "run_times": {"this_property": ["r²SCAN+rVV10 single point with electric field gradients (18 atoms, 75 k-points): 10 s on 16 vCPUs (Intel Xeon).", "r²SCAN+rVV10 single point (18 atoms, 75 k-points): 14 s on 16 vCPUs (Intel Xeon).", "Together these used 6.4 vCPU-minutes."]}}